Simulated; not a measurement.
{"formula": "V6NiSi", "space_group": "Pm-3", "property": "optical response and colour of a metal", "method": {"name": "r²SCAN", "program": "dft", "known_error": "In our tests on 21 metals, its reflectance near 633 nm missed the measured one by 4 percentage points in the median, but by 19 to 28 in copper, TiN and AuAl₂, and in an earlier test by 38 in VN."}, "notes": ["The spectrum is that of independent particles, without local fields or spin–orbit coupling. The free electrons' damping isn't calculated, but taken as 0.1 eV. The transitions between bands are smeared by 0.1 eV, and their lifetimes, which would smooth peaks and dips, are left out.", "A reflectance is a flat surface's at normal incidence, and the colour is that of its mirror reflection in daylight. They and ε are means over polarisations. The film is free-standing and has that mean ε, and the sunlight is AM1.5G. The sphere is far smaller than the wavelength, and a value for a range is a mean over photon energy.", "These are the figures of the magnetic order that is given, and can change much with that order. The plasma energy and colour can be far off if the moments are false.", "The lowest plasmon is taken as the first energy at which ε₁ rises through zero with an ε₂ under 2, or under 5 if that zero is sharp. The strongest peak of energy loss can lie far higher. Over 8 eV ε₁ often grazes zero, so the plasmon can be many eV wide, and another zero could have counted. Its energy hasn't been tested against measurement."], "caution": "The crystal's structure or ground state is in some doubt; see the notes after the results.", "structure": {"cell": {"a": 4.66}, "sites": [["V", "6f", 0.2481, 0, 0.5], ["Ni", "1a", 0, 0, 0], ["Si", "1b", 0.5, 0.5, 0.5]], "relaxed_in": "r²SCAN", "starting_structure": "a calculated one from the Open Quantum Materials Database"}, "values": {"unscreened_plasma_energy_of_free_electrons_eV": 3.19, "lowest_plasmon_eV": 19.44, "interband_onset_eV": null, "reflectance_percent": {"450 nm": 61, "550 nm": 65, "633 nm": 68, "650 nm": 68}, "permittivity_at_633_nm": {"ε1": -11, "ε2": 34}, "interband_ε2": {"0.5 eV": 88, "0.75 eV": 66, "1 eV": 65, "1.25 eV": 63, "1.5 eV": 54, "2 eV": 32, "3 eV": 18, "5 eV": 11}, "plasmonic_quality_−ε1/ε2_at_633_nm": 0.33, "colour_CIELAB": {"L*": 85, "a*": 1, "b*": 4, "C*": 4}, "sunlight_absorbed_by_an_opaque_piece_percent": 33, "daylight_through_a_10_nm_film_percent": 15, "absorption_of_a_small_sphere_in_water_um2_per_um3": {"400 to 700 nm": 11, "700 to 1350 nm": 2.5}, "mean_interband_ε2_from_800_to_2500_nm": 65}, "ground_state": {"method": "r²SCAN", "program": "dft", "energy_above_hull_meV_per_atom": 26, "magnetic_order": "ferromagnetic"}, "notes_on_the_results": {"notes": ["The mean ε₁ first rises through zero at 0.47 eV, but with an ε₂ of 101 that is too damped to count as a plasmon. The lowest zero that is sharp, or has little loss, is the plasmon at 19.44 eV.", "Up to 8 eV, the mean ε₂ of the transitions between bands has a local peak of 5.4 at 7.6 eV. It is already over 1 at 0.3 eV, the lowest energy that is looked at, so no onset is given. A clear window, in which it stays under 1 just above the plasmon, is looked for only where the plasmon lies under 5 eV.", "The absorption of a small sphere of it in water has no strong, clear peak between 0.5 and 5 eV, but rises to 48 μm² per μm³ by 5 eV. The sphere's plasmon needs ε₁ near −3.5 and a small ε₂.", "The remaining notes are on the crystal's structure and ground state.", "DFT often gives a metal weak moments that the real one lacks, so this one's may not be real."]}, "run_times": {"this_property": ["r²SCAN single point with independent-particle optics (8 atoms, 864 k-points, 68 empty bands, k·p interpolation between the k-points, spin-polarised): 11 min on 4 vCPUs (AMD EPYC)."]}}